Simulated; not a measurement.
{"formula": "GdNiO3", "space_group": "Pnma", "property": "magnetic moments under pressure", "method": {"name": "r²SCAN+U (U = 2.4 eV on Ni), from cells of slightly less and more volume with the shape and atoms relaxed, at 0 K", "program": "dft", "known_error": "In our tests of r²SCAN on three strongly magnetic metals, the net moment's fall with pressure was within 12% of the measured one in two of them, but three times too small in YFe₂, and in 29 crystals whose d ln m/d ln V was 1 or more, another meta-GGA found no magnetic order in half, and typically differed by a factor of two in the rest."}, "notes": ["The remaining notes are on the crystal's structure and ground state.", "r²SCAN+U can choose the wrong magnetic order, or give one to a crystal that really has none."], "caution": "Some of these results are doubtful; see the notes after them.", "values": {"hydrostatic_bulk_modulus_GPa": 178}, "structure": {"cell": {"a": 5.499, "b": 7.503, "c": 5.261}, "sites": [["Gd", "4c", 0.0644, 0.25, 0.4843], ["Ni", "4a", 0, 0, 0], ["O", "4c", 0.4779, 0.25, 0.5903], ["O", "8d", 0.2014, 0.5468, 0.702]], "relaxed_in": "r²SCAN+U (U = 2.4 eV on Ni)", "starting_structure": "a calculated one from the Materials Project"}, "ground_state": {"method": "r²SCAN+U", "program": "dft", "energy_above_hull_meV_per_atom": 0, "magnetic_order": "ferromagnetic", "kind_of_order_is_decided_in_this_method": false}, "notes_on_the_results": {"notes": ["With 2% less and more volume (steps of 0.02 in ln V), and the shape and atoms relaxed, in the same magnetic order, the pressure changes by +3.73 and −3.39 GPa, which is a bulk modulus of 178 GPa. Each 1% of volume changes a by 0.49%, b by 0.26% and c by 0.26%.", "The integral of the spin density's size, which is 1.71 μB per atom, changes by −0.49% when squeezed and by +0.50% when stretched, so d ln m/d ln V is 0.25. The net moment doesn't change.", "Its elastic constants didn't settle whether the structure is mechanically stable, and these results are for it with its symmetry kept.", "The remaining notes are on the crystal's structure and ground state.", "Learned potentials relaxed some other structures of this formula and put them higher, and DFT didn't calculate them, so one may still be lower.", "The magnetic order is undecided, since the lowest states are too close to rank with confidence.", "The crystal comes out as a metal with its U, which suits insulators: a U favours moments, and an order of charges or orbitals that would open a gap can be missed."]}, "run_times": {"this_property": ["r²SCAN+U relaxation in a fixed cell, 8 runs (20 atoms, 420 k-points, spin-polarised): from 96 s to 4.0 min (both of those: 2 steps) on 16 vCPUs, summing to 23 min."]}}